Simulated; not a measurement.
{"formula": "SrCaCrNbO6", "space_group": "Pc", "property": "magnetic ordering temperature, exchange couplings and magnons", "method": {"name": "r²SCAN+U (U = 1 eV on Cr) fit to collinear orders' energies, with a classical Monte Carlo", "program": "The DFT code and UppASD 6.0.2", "known_error": "On oxides and fluorides with a U it was mostly too low, and came within a quarter of the measured ordering temperature for 7 of 9 in our first test but only 1 of 11 in a second, where it gave 0.1 to 2 times the measured one, and it was far too high for a ferromagnetic iodide."}, "notes": ["The couplings are from the energies of collinear orders, with the relaxed crystal held. 21 runs were made, in cells of up to 40 atoms. The k-meshes have 16 to 36 points.", "The magnons are from linear spin-wave theory without anisotropy.", "The Curie–Weiss temperature is much rougher than an ordering temperature, and can have the wrong sign where couplings compete.", "A coupling's neighbours are the number of such pairs that an atom of its first site has, on average.", "With the same couplings, quantum spins S would have mean-field and Curie–Weiss temperatures (S + 1)/S times as large as these classical ones.", "With a U the couplings and magnons may still be too strong. Classical spins order too low, which can hide that in the temperature.", "The remaining notes are on the crystal's structure and ground state.", "In our tests on oxides, the gap in r²SCAN with a U missed measured ones by 0.5 eV on average, and was about as often too wide as too narrow.", "r²SCAN+U can choose the wrong magnetic order, or give one to a crystal that really has none."], "caution": "Some of these results are doubtful; see the notes after them.", "values": {"neel_temperature_K": 16, "mean_field_temperature_K": 33, "curie_weiss_temperature_K": -102, "model_keeps_the_order": true, "magnon_bandwidth_meV": 7.8, "fastest_magnon_speed_km_per_s": 4.3, "slowest_magnon_speed_km_per_s": 2.8, "mean_spins_with_what_they_induce_μB": {"Cr": 3.0}, "chief_couplings": [{"pair": "Cr–Cr", "distance_Å": 5.52, "neighbours": 12, "spins": "67% opposed", "J_meV": -2.07}, {"pair": "Cr–Cr", "distance_Å": 7.8, "neighbours": 2, "spins": "opposed", "J_meV": -0.24}, {"pair": "Cr–Cr", "distance_Å": 7.81, "neighbours": 2, "spins": "parallel", "J_meV": -0.56}]}, "structure": {"cell": {"a": 5.507, "b": 5.541, "c": 9.541, "beta": 125.2}, "sites": [["Sr", "2a", 0, 0.2304, 0], ["Ca", "2a", 0.4867, 0.2882, 0.4982], ["Cr", "2a", 0.2462, 0.2488, 0.7494], ["Nb", "2a", 0.7468, 0.2478, 0.2501], ["O", "2a", 0.0707, 0.0372, 0.2872], ["O", "2a", 0.4427, 0.4747, 0.2212], ["O", "2a", 0.4969, 0.0365, 0.7115], ["O", "2a", 0.55, 0.2669, -0.0001], ["O", "2a", 0.9211, 0.2405, 0.4994], ["O", "2a", 1.0024, 0.4755, 0.7801]], "relaxed_in": "r²SCAN+U (U = 1 eV on Cr)", "starting_structure": "a calculated one from the Materials Project"}, "ground_state": {"method": "r²SCAN+U", "program": "dft", "energy_above_hull_meV_per_atom": 13, "magnetic_order": "antiferromagnetic"}, "notes_on_the_results": {"notes": ["They are fitted to E = −Σ J e·e over pairs of unit vectors, so a positive J favours parallel spins. There are 8 couplings, out to 7.8 Å, which take in those of longer bonds. The fit misses the energies by 0.08 meV per spin, where those energies span 18 meV per spin.", "All of one atom's couplings add up to: Cr +8.61 meV. In such a sum each counts as positive where it favours this order. In the model, parallel spins lie 18 meV per spin above this order, with the structure held.", "In the model this order is stable against every small turn, so no spiral, canting or other order lies lower.", "Couplings that oppose this order cancel 51% of those that favour it. The Monte Carlo's figure is sensitive to errors in that share."]}, "run_times": {"this_property": ["r²SCAN+U single point, 20 runs (spin-polarised): from 15 s (20 atoms, 36 k-points) to 37 s (40 atoms, 18 k-points) on 16 vCPUs (AMD EPYC), summing to 8.2 min.", "r²SCAN+U single point (20 atoms, 36 k-points, spin-polarised): 29 s on 4 vCPUs (AMD EPYC).", "UppASD, classical Heisenberg Monte Carlo temperature scan with the model's ground state and spin waves (4 spins and 32 couplings per cell, supercells of some thousands of spins): 32 s on 16 vCPUs (AMD EPYC).", "Together these used 2.4 vCPU-hours."]}}